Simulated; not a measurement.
{"film": "amorphous InGaZnO₄ of low density (5.24 g/cm³)", "defect": "one added H", "method": "Plane-wave PAW DFT in VASP 6.6.1, with the potentials In_d, Ga_d_GW, Zn, O and H, at 450 eV, in a periodic amorphous cell of about 72 metal atoms, made self-consistent at the one k-point (¼, ¼, ¼). Each run begins with a rough one in PBEsol, which in a charged cell gives a BRMIX warning, as it starts from neutral atoms. Every run is a single point at a structure that r²SCAN relaxed in our DFT code, in a cell that a learned potential had quenched. A defect's structure is a minimum from a search about one site. It needn't be the lowest there, nor its charge the stable one. The cell has one defect for about 100 O, and a uniform background cancels any charge. Its O are matched to the perfect film's by the least movement, which also names any vacant site, and a distance from the defect is from the nearest of that site and its H. r²SCAN and LAK are meta-GGAs, and HSE06 is a screened hybrid. A shift is a core electron's binding energy, as XPS sees it, less its element's mean in the perfect cell. An initial-state shift has no hole, and is that of the depth of r²SCAN's 1s level, for the metals too. A shift with the hole comes from the cost in total energy of taking an electron from one atom's O 1s, In 3d, Ga 2p or Zn 2p shell and out of the cell, while the valence electrons relax, without spin, and the atoms and the other core electrons are held. That cost less the 1s level's depth is set against its mean over eight O, or two atoms of that metal, drawn at random from the perfect cell, and the difference is added to the initial-state shift. A defect's cell is aligned with the perfect one on the levels of the half of the atoms that lie furthest from the defect. The atoms described are any hydroxyl's O, the nearest metal to any H on metal and, where electrons are trapped, the nearby metal or pair of metals whose spheres gain most s electrons in r²SCAN. Beside an H, those must also match the metals that hold the electrons in our DFT code. If that leaves no O or no metal, the most changed one is added, which is that within 4 Å whose 1s level the defect moves most, up or down. In, Ga and Zn count as bonded to O within 2.65, 2.35 and 2.5 Å, and to H within 2.45, 2.2 and 2.25, and H to O within 1.3.", "film's_making": "The film is modelled by 8 cubic, periodic and stoichiometric cells of 168 atoms, with no surface and no hydrogen of their own. A learned potential cooled each from a melt, at 10 K/ps from 1,900 to 700 K, in a swollen box that it then released, which left it less dense, with wider voids. r²SCAN relaxed the cells to zero pressure, though a cube keeps a shear stress of about 1 GPa, and aged them: it put a vacancy (neutral, and +2) or a proton at each O, or a hydride beside each metal atom, relaxed, undid that and relaxed again, and kept any form that was over 0.04 eV lower with no O–O or metal–metal bond. A wider search can still find lower ones. A sputtered or ALD film isn't made so, and its structure may differ.", "known_errors": "An initial-state shift can have the wrong sign beside a defect: in our first 450 or so defects, r²SCAN's hole added 0.4 to 1.0 eV at a hydroxyl, and took 0.3 to 1.0 eV from a metal with trapped electrons, 0.2 ± 0.1 from a hydride's metal and 0.1 ± 0.2 from an O beside a vacancy. Beside a charged defect that was alone, with no free carriers, the shifts would be roughly 0.2 eV higher for each positive charge and lower for each negative one, which can be 100% of them, and that isn't added. The few drawn atoms leave the zero of the shifts with a hole unsure by about 0.04 eV, or 8% of a shift of 0.5 eV. In five defects' cells, a cutoff of 600 eV or four k-points moved r²SCAN's shifts by at most 0.01 eV, or 2% of their mean size. Between gases, such shifts were within about 5% of those of PySCF with all electrons, though each metal had only two or three gases. No larger cell was tried, and no second code has repeated a film.", "lab_check": "Against hydroxyls' measured O 1s shifts in eight crystalline hydroxides and oxyhydroxides, r²SCAN's were 14% (0.16 eV) off on average, mostly too small, which passes our bar of 25%. LAK's and HSE06's were 12% off. In amorphous InGaZnO₄, ZnGa₂O₄ and ZnAl₂O₄, seven separations of O 1s from a metal's line, less the same in that metal's own oxide, were 92% (0.23 eV) off in r²SCAN, which misses that bar, though the sources themselves scatter by 0.1 to 0.3 eV. The shifts of metal–metal bonds in GaSe and InSe had the right sign and were 33% too small, but are too few for a test. No shift at a vacancy or a hydride was checked.", "series": "XPS shifts: added H atoms in amorphous InGaZnO₄ of low density (5.24 g/cm³)", "cell": {"name": "cell 8, site 75", "atoms_with_no_defect": "In24 Ga24 Zn24 O96", "side_Å": 13.34, "film's_density_g/cm³": 5.24}, "charge": "−1", "hydrogen_is": "H on metal", "atoms_within_4_Å_of_the_defect_or_described_below,_by_their_numbers_in_this_cell,_xyz_in_Å": "H 168: 0.00 0.00 0.00; In 17: -0.97 -1.45 0.12; O 151: 0.78 0.17 -2.46; Ga 28: 0.31 1.87 -1.95; O 75: 0.89 2.57 -0.33; O 136: -0.40 -1.50 2.28; O 121: -2.79 -0.26 0.68; O 163: -1.47 2.14 -1.42; Zn 61: -2.67 0.51 -1.29; O 129: 0.05 -2.79 -1.22; O 103: -1.95 -1.09 -2.11; Zn 71: -0.93 3.10 0.36; O 112: 2.91 -1.51 -1.00; Ga 25: 2.43 2.38 0.58; In 12: -0.11 -1.75 -3.06; O 146: -1.76 2.43 2.00; Ga 30: 2.52 -0.50 -2.54; O 76: 3.47 1.12 -0.37; O 109: 2.16 1.89 2.30; Ga 44: -2.93 1.04 2.02; Ga 26: 0.99 -2.66 2.64; Ga 35: 3.91 -0.55 0.22; In 15: 1.96 -3.37 -0.72", "about_this_form": ["This form came from a search for H on metal, which usually isn't the lowest at this charge: in r²SCAN a hydroxyl beside a metal–metal bond is often lower."], "atoms": [{"line": "O 1s of atom 136", "is": "the most changed O within 4 Å", "neighbours_(and_how_many_O_each_metal_has)": "Ga at 1.85 Å (4 O), Ga at 1.88 Å (4 O), In at 2.23 Å (5 O)", "from_the_defect_Å": 2.75, "in_the_perfect_film": "Ga at 1.86 Å (4 O), Ga at 1.93 Å (4 O), In at 2.17 Å (5 O)", "moved_from_there_Å": 0.14, "initial-state_shift_in_r²SCAN_eV": 0.33, "of_which_the_change_from_the_perfect_film_eV": -0.39, "shift_with_the_hole_eV": {"r²SCAN": 0.46, "LAK": 0.5, "HSE06": 0.49}}, {"line": "In 3d of atom 17", "is": "the nearest metal to an H on metal", "neighbours": "O at 2.15, 2.23, 2.25, 2.30 and 2.47 Å; H at 1.75 Å; nearest metal Zn at 2.96 Å", "from_the_defect_Å": 1.75, "in_the_perfect_film": "O at 2.04, 2.07, 2.17, 2.18 and 2.34 Å; nearest metal Zn at 3.04 Å", "moved_from_there_Å": 0.22, "initial-state_shift_in_r²SCAN_eV": 0.04, "of_which_the_change_from_the_perfect_film_eV": -0.52, "shift_with_the_hole_eV": {"r²SCAN": -0.12, "LAK": -0.08, "HSE06": -0.16}}], "other_atoms_within_4_Å": {"columns": "the atom (and its neighbours), its distance from the defect in Å, its initial-state shift in r²SCAN, and the change in that from the perfect film, in eV", "rows": ["O 151 (InGa2) 2.59 -0.09 -0.03", "Ga 28 (4 O) 2.72 -0.09 0.05", "O 75 (Ga2Zn) 2.74 -0.31 -0.10", "O 121 (In2GaZn, was InGaZn) 2.88 0.35 0.20", "O 163 (Ga2Zn2) 2.96 0.35 -0.01", "Zn 61 (4 O) 3.01 0.27 0.09", "O 129 (In3) 3.05 -0.21 -0.26", "O 103 (In2Zn2) 3.07 0.28 -0.22", "Zn 71 (4 O) 3.26 0.00 0.08", "O 112 (InGa2) 3.43 0.29 0.13", "Ga 25 (4 O) 3.45 -0.36 0.03", "In 12 (5 O, was 6 O) 3.53 0.41 -0.10", "O 146 (Ga2Zn) 3.60 0.16 0.00", "Ga 30 (4 O) 3.61 0.07 0.02", "O 76 (Ga2Zn) 3.67 0.12 0.01", "O 109 (GaZn2) 3.67 -0.78 0.16", "Ga 44 (4 O) 3.71 0.28 0.05", "Ga 26 (4 O) 3.88 0.30 -0.01", "Ga 35 (4 O) 3.96 0.32 0.12", "In 15 (4 O, was 5 O) 3.97 0.05 0.08"]}, "initial-state_shifts_in_r²SCAN_of_the_cell's_96_O": {"mean_change_from_the_perfect_film_of_the_11_within_4_Å_eV": -0.05, "greatest_eV": {"here": 0.71, "at_the_same_sites_in_the_perfect_film": 0.76}, "number_over_+0.8_eV": {"here": 0, "at_the_same_sites_in_the_perfect_film": 0}}, "rough_addition_to_the_shifts_beside_the_defect_if_it_were_alone,_with_no_background_or_free_carriers,_as_a_point_charge_in_the_film's_calculated_static_permittivity_eV": -0.25, "mean_seconds_for_one_hole_on_16_vCPUs,_with_the_last_two_starting_from_r²SCAN's_orbitals": {"the start in PBEsol": 296, "r²SCAN": 471, "LAK": 580, "HSE06": 3282}, "run_times": ["r²SCAN ground state, with core levels and field gradients, in VASP, 2 runs (168 to 169 atoms): 573 to 754 s each on 16 vCPUs (AMD EPYC).", "single points with a core hole in r²SCAN, then LAK, then HSE06, in VASP, 2 runs (169 atoms): 4,334 to 4,927 s each on 16 vCPUs (AMD EPYC).", "LAK ground state, with core levels and field gradients, in VASP (169 atoms): 1,143 s on 16 vCPUs (AMD EPYC).", "HSE06 ground state, with core levels and field gradients, in VASP (169 atoms): 3,871 s on 16 vCPUs (AMD EPYC)."]}